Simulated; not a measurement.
{"formula": "Ca2Pt4Ga3Si", "space_group": "P-4m2", "property": "Bader charges", "method": {"name": "r²SCAN, with Bader's analysis of the density", "program": "our DFT code", "known_error": "In our tests on over 100 crystals, our DFT code's and VASP's mean charges of an element differed by 0.01 e in the median, and by about 0.3 e at most, in perchlorates, where our DFT code's match a calculation with all the electrons."}, "notes": ["Sites are numbered by element in the order of the structure's list, and are given only where an element's atoms differ by 0.05 e or more.", "A Bader charge is not an oxidation state: in a salt it's usually smaller, and in an alloy it also counts how the atoms share the space.", "Our own script averages the atoms' charges, and gives any maximum of the density on a bond between two like atoms of a non-metal or metalloid to those atoms.", "Electrons between the atoms, as in an electride, count as an atom's unless the density has a maximum there.", "The values leave out spin–orbit coupling."], "structure": {"cell": {"a": 4.169, "c": 10.526}, "sites": [["Ca", "2g", 0, 0.5, 0.2542], ["Pt", "1a", 0, 0, 0], ["Pt", "1b", 0.5, 0.5, 0], ["Pt", "2g", 0, 0.5, 0.627], ["Ga", "1c", 0.5, 0.5, 0.5], ["Ga", "2g", 0, 0.5, 0.8638], ["Si", "1d", 0, 0, 0.5]], "relaxed_in": "r²SCAN", "starting_structure": "a calculated one from the Alexandria database"}, "values": {"mean_charges_e": {"Ca": 1.46, "Pt": -1.31, "Ga": 0.52, "Si": 0.77}, "charges_of_unlike_sites_e": {"Pt1": -0.91, "Pt2": -0.92, "Pt3": -1.71, "Ga1": 0.64, "Ga2": 0.46}, "mean_basin_volumes_Å3": {"Ca": 13.4, "Pt": 25.0, "Ga": 14.2, "Si": 13.6}}, "ground_state": {"method": "r²SCAN", "program": "our DFT code", "energy_above_hull_meV_per_atom": 31, "magnetic_order": "none"}, "run_times": {"this_property": ["Our DFT code, r²SCAN single point with Bader charges (10 atoms, 486 k-points): 42 s on 4 vCPUs (AMD EPYC)."]}}